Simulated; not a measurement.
{"formula": "Sc4PdGa2Al", "space_group": "R-3m", "property": "relaxed structure and formation energy", "method": {"name": "r²SCAN", "program": "dft", "known_error": "On alloys and other crystals with few anions or none in our tests, it missed measured formation enthalpies by 0.05 eV per atom and volumes by 1.5% on average. Its competing phases and elements may have used any of our builds. Put on one zero, their energies agreed within 0.13 meV per atom in nine of ten, but about one magnetic run in fifty ended in another state."}, "notes": ["A learned potential took the relaxation's first steps, and DFT finished it. No distortion of lower symmetry was looked for, except any that an order of spins or orbitals brings, so the crystal may be unstable against one.", "The hull is built from a list of measured and predicted phases of these elements, in the same method. Most of those were relaxed by a learned potential and then loosely by DFT, which in a few left the potential's cell as it was.", "In our tests the cohesive energies of 22 transition metals missed by 0.4 eV per atom on average, and a compound carries its elements' errors in proportion.", "The states at the Fermi level are averaged over about 0.1 eV.", "A label such as Sc1 counts that element's sites, in the structure's order.", "Our list of phases has no other structure of this formula, so none was compared."], "values": {"formation_energy_eV_per_atom": -0.657, "energy_above_hull_meV_per_atom": 80, "cohesive_energy_eV_per_atom": 4.34, "band_gap_eV": 0.0, "states_at_fermi_level_per_eV_per_atom": 0.51, "unenhanced_sommerfeld_coefficient_mJ_per_K2_per_mol_of_atoms": 1.21, "density_g_per_cm3": 5.02, "volume_Å3_per_atom": 18.71, "magnetic_order": "none", "dimensions_of_bonding": 3, "is_polar": false, "nearest_neighbours_Å": {"Sc–Pd": 2.83, "Sc–Ga": 2.86, "Sc–Al": 2.92}, "neighbours": {"Sc1": "1 Pd at 2.83 Å, 4 Ga (3 at 2.87 and 1 at 2.95 Å), 3 Al at 2.92 Å and 6 Sc (3 at 3.34 and 3 at 3.43 Å)", "Sc2": "4 Ga (1 at 2.86 and 3 at 2.92 Å), 3 Pd at 2.88 Å, 1 Al at 2.96 Å and 6 Sc (3 at 3.28 and 3 at 3.34 Å)", "Pd": "8 Sc (2 at 2.83 and 6 at 2.88 Å) and 6 Ga at 3.36 Å", "Ga": "8 Sc at 2.86 to 2.95 Å, 3 Al at 3.33 Å and 3 Pd at 3.36 Å", "Al": "8 Sc (6 at 2.92 and 2 at 2.96 Å)"}, "lowest_mixture_of_other_formulas": [{"formula": "Sc3Ga2", "space_group": "I4/mcm", "share_of_atoms": 0.625, "formation_energy_eV_per_atom": -0.643, "structure_is_from": "the Materials Project"}, {"formula": "ScPdAl", "space_group": "Pnma", "share_of_atoms": 0.375, "formation_energy_eV_per_atom": -0.893, "structure_is_by_analogy": true}], "energy_above_that_mixture_meV_per_atom": 80}, "structure": {"cell": {"a": 4.727, "c": 23.198}, "sites": [["Sc", "6c", 0, 0, 0.1219], ["Sc", "6c", 0, 0, 0.3725], ["Pd", "3a", 0, 0, 0], ["Ga", "6c", 0, 0, 0.2491], ["Al", "3b", 0, 0, 0.5]], "relaxed_in": "r²SCAN", "before_relaxation": {"source": "a calculated one from the Alexandria database", "space_group": "R-3m", "cell": {"a": 4.748, "c": 23.285}, "sites": [["Sc", "6c", 0, 0, 0.1224], ["Sc", "6c", 0, 0, 0.3732], ["Pd", "3a", 0, 0, 0], ["Ga", "6c", 0, 0, 0.2494], ["Al", "3b", 0, 0, 0.5]]}}, "notes_on_the_results": {"notes": ["The formation energy is relative to hcp Sc (ferromagnetic in r²SCAN, unlike the real metal; the moments lower that metal by about 40 meV per Sc atom), fcc Pd (ferromagnetic in r²SCAN, unlike the real metal; the moments lower that metal by about 10 meV per Pd atom), α-Ga and fcc Al.", "No lower state came from starting with parallel or opposed spins."]}, "run_times": {"relaxation_and_ground_state": ["The learned potential PET-MAD, first guess at the structure, which DFT may not use (8 atoms): 13 s on 4 vCPUs (AMD EPYC).", "r²SCAN single point, 11 runs: from 5 s (8 atoms, 256 k-points, light settings) to 32 s (16 atoms, 128 k-points, spin-polarised, light settings) on 4 vCPUs, summing to 3.5 min.", "r²SCAN relaxation (8 atoms, 256 k-points, 4 steps): 8 s on 4 vCPUs (AMD EPYC).", "r²SCAN single point with band energies (8 atoms, 338 k-points, bands at 154 k-points): 8 s on 16 vCPUs (AMD EPYC).", "Together these used 18 vCPU-minutes."]}}